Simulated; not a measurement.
{"formula": "Dy3Os", "space_group": "Pnma", "property": "plasma frequency and Fermi velocity", "method": {"name": "r²SCAN", "program": "Our DFT code and BoltzTraP2 26.3.1", "known_error": "In our tests on 28 metals, its plasma frequencies missed the measured ones by 13% in the median and were mostly too high, most of all in the magnets Fe and FeSn, at 1.7 and 2.6 times the measured."}, "notes": ["BoltzTraP2 interpolated the bands from 1573 irreducible k-points. The sums over the Fermi surface are at 300 K, without spin–orbit coupling. The plasma frequency is Drude's, unscreened. All electrons are taken to have one mean free path λ, which isn't calculated. Correlations that make electrons heavier are left out.", "The remaining notes are on the crystal's structure and ground state.", "Dy is calculated as trivalent, with its 4f electrons held in the core, so their moment and levels are left out. Its PAW file is pslibrary's, regenerated with an added f projector that was set by agreement with VASP.", "The ground state's values with spin–orbit coupling are our DFT code's without it, plus the changes that VASP finds in r²SCAN, since our DFT code can't add it with our PAW files that hold 4f electrons in the core."], "values": {"plasma_frequency_eV": 2.07, "rms_fermi_velocity_1e5_m_per_s": 2.61, "resistivity_times_mean_free_path_1e-16_ohm_m2": 32.5, "lowest_plasma_frequency_eV": 2.03, "highest_plasma_frequency_eV": 2.11, "resistivity_times_mean_free_path_along_best_axis_1e-16_ohm_m2": 30.5, "resistivity_times_mean_free_path_along_worst_axis_1e-16_ohm_m2": 33.7}, "structure": {"cell": {"a": 7.348, "b": 9.024, "c": 6.325}, "sites": [["Dy", "4c", 0.0423, 0.25, 0.129], ["Dy", "8d", 0.1739, 0.0637, 0.6696], ["Os", "4c", 0.3845, 0.25, 0.9639]], "relaxed_in": "r²SCAN", "starting_structure": "a calculated one from the Materials Project"}, "ground_state": {"method": "r²SCAN", "program": "our DFT code", "energy_above_hull_meV_per_atom": 0, "magnetic_order_without_4f_moments": "none"}, "notes_on_the_results": {"notes": ["The plasma frequency is 2.11 eV along a, 2.07 along c and 2.03 along b, with a root mean square of 2.07. On their own k-mesh, these sums have 0.63 states per eV and atom at the Fermi level.", "The resistivity times λ is 30.5 × 10⁻¹⁶ Ω m² along c, 33.3 along b and 33.7 along a, with a harmonic mean of 32.5."]}, "run_times": {"this_property": ["Our DFT code, r²SCAN single point with band energies, 10 runs (16 atoms, 120 k-points): from 13 s (bands at 42 k-points) to 71 s (bands at 786 k-points) on 16 vCPUs (AMD EPYC), summing to 7.2 min.", "BoltzTraP2, band interpolation and Boltzmann transport, 5 runs (16 atoms): from 2 s (11 bands, 42 irreducible k-points) to 13 s (12 bands, 1,573 irreducible k-points) on 4 vCPUs (AMD EPYC), summing to 25 s.", "Together these used 2.0 vCPU-hours."]}}